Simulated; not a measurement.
{"material": "Hf0.5Zr0.5O2 with Ge on 3.12% of the cation sites and uncompensated vacancies on 1.56% of the O sites, stress-free", "series": ["Hf0.5Zr0.5O2 with 1 Ge on cation sites and n uncompensated anion vacancies, in a cell of 32 formula units, stress-free: the number n changes", "Fluorite oxides with 1 Ge on cation sites and 1 uncompensated anion vacancy, in a cell of 32 formula units, stress-free: the host changes", "Hf0.5Zr0.5O2 with n Ge on cation sites and 1 uncompensated anion vacancy, in a cell of 32 formula units, stress-free: the number n changes"], "method": "Plane-wave PAW DFT in our DFT code, with static nuclei, in a neutral periodic cell of 32 formula units, Zr16Hf15GeO63. Structures were searched with the learned potential PET-MAD, which also proposed the steps, and relaxed on r²SCAN+rVV10's forces at the k-point (¼, ¼, ¼). Values in r²SCAN, PBEsol and LDA are each relaxed again in that functional, on its own lattice, and HSE06's are single points on the r²SCAN+rVV10 structures. Energies, gaps and charges are taken on four k-points that include Γ, after a search for lower electronic states, which also tries spin in the main method, and in the others if the gap is narrow. A gap is between the last filled and the first empty level there, a defect's included. The smooth cutoff is centred at 570 eV, or 510 eV in HSE06. The cell's edges are free and its angles held. The polar phase's long axis is a, its polar and spacer layers alternate along b, and its polar axis is c. Space groups are those of the pure oxides. The starting state was tested for a plateau by relaxing its atoms further, towards 0.001 eV/Å, and then its cell if they moved, and any fall of over 0.5 meV per formula unit was kept. The reversed states and any minimum on a route weren't tested so. The cations are in one fixed quasi-random arrangement. Coordinations are Hoppe's effective ones, with their weighted bond lengths. The dopants' and vacancies' sites aren't searched again in the reversed state, so it can differ in energy. Uniform reversal is a climbing elastic band on which the rows of anions along c are held in step, as is the ions' net shift along a and b. The atoms are otherwise free. A barrier is its top over the starting state. That top wasn't tested for a second unstable direction, so a lower way may lie beside it. The polarisation is half the charge that a reversal moves along c, by Berry phases. Those phases, and the images' and the reversed state's energies, are at (¼, ¼, ¼). The steepest slope is the field along c at which the band's own path would run downhill throughout. Nothing is relaxed in a field, so it only estimates the intrinsic coercive field. Real films switch by nuclei and moving walls, at lower fields. The free path holds no atoms, and its barrier depends on the cell's size. It was searched with PET-MAD, on which its way between the saddles rests. The other methods have only the saddle that is highest in the main one.", "known_errors": ["The checks against measurements give mean differences, for r²SCAN+rVV10 unless another method is named. Our marks were set beforehand. A value's is in brackets, and changes between compositions or stresses have to be within 50% of their size, with 80% going the right way.", "The polarisation by the tetragonal route, against spontaneous ones inferred from Y-doped HfO2 films: 12% off on 3 values (mark 20%). This met our marks.", "That polarisation, against √3 times the remanent one of (111) HfO2 films with Ce, Y or Zr: 2.1 times as large on 5 values (mark 20%); the changes are 46% off; 2 of 2 go the right way. This missed our marks. A remanent value counts only the part of a film that is polar and switches.", "The steepest slope of a uniform reversal's energy against its polarisation, on the route where it's least, against the coercive fields along c of (111) HfO2 films with Ce, Y or Zr: 7.7 times as large on 5 values (mark 50%). This missed our marks. Films switch by nuclei and moving walls.", "Barriers have no measured values. Other dopants weren't checked, nor the effects of vacancies or strain.", "VASP's r²SCAN+rVV10 differs by 4% on 22 barriers (of 74 meV per formula unit on average).", "In undoped crystals, on 24 barriers (of 106 meV per formula unit on average), the differences from the RPA are 5% for r²SCAN+rVV10, 7% for r²SCAN, 5% for PBEsol, 9% for LDA and 12% for HSE06.", "The free path is searched twice, the second time harder, and the lower sound one is kept. ", "Our DFT code warns that the Berry phases' mesh is coarse, but 2×2×4 k-points changed 15 polarisations by 0.3% at most.", "Another quasi-random arrangement of the dopants changed 48 uniform barriers by 11% on average, and 37 meV per formula unit at most."], "starting_state": {"r²SCAN+rVV10": {"a_b_c_A": [5.259, 5.032, 5.076], "volume_per_cation_site_A3": 33.58, "by_element": {"Ge": {"coordination": 3.5, "bond_A": 2.024, "bader_charge_e": 1.37}, "Hf": {"coordination": 6.7, "bond_A": 2.128, "bader_charge_e": 2.73}, "Zr": {"coordination": 6.7, "bond_A": 2.143, "bader_charge_e": 2.69}, "O": {"coordination": 3.4, "bond_A": 2.133, "bader_charge_e": -1.35}}, "mean_anion_shifts_from_fluorite_A": {"tetragonal_along_a": 0.35, "polar_along_c": 0.266, "antipolar_along_c": 0.286}}, "gap_eV": {"r²SCAN+rVV10": 3.07, "HSE06": 3.82}}, "uniform_reversal": {"by the tetragonal structure": {"motion": "The threefold oxygens go back through their fluorite sites, and the same layers end polar.", "barrier_meV_per_formula_unit": {"r²SCAN+rVV10": 46.1, "r²SCAN": 46.2, "PBEsol": 46.8, "LDA": 45.2, "HSE06": 44.3}, "polarisation_uC_per_cm2": {"r²SCAN+rVV10": 48.2, "r²SCAN": 46.1, "PBEsol": 49.1, "LDA": 51.3}, "steepest_slope_as_a_field_there_and_back_MV_per_cm": {"r²SCAN+rVV10": [14.5, 6.1], "r²SCAN": [14.6, 6.1], "PBEsol": [14.0, 6.6], "LDA": [14.4, 6.7]}, "reversed_state's_energy_meV_per_formula_unit": {"r²SCAN+rVV10": 28.7, "r²SCAN": 27.9, "PBEsol": 27.0, "LDA": 27.3}, "r²SCAN+rVV10": {"tetragonal_minimum": "yes", "anions'_mean_travel_against_the_cations_A": 0.513, "effective_charge_of_an_anion_over_that_travel_e": -2.0, "images": {"charge_switched_uC_per_cm2": [0.0, 6.0, 11.5, 17.7, 25.1, 34.8, 46.1, 57.9, 67.0, 74.4, 82.6, 90.0, 96.3], "energy_meV_per_formula_unit": [0.0, 8.1, 24.8, 36.6, 40.4, 34.9, 28.9, 34.5, 43.3, 46.2, 42.2, 33.3, 28.7], "largest_force_left_eV_per_A": 0.08}}, "top": {"r²SCAN+rVV10": {"a_b_c_A": [5.236, 5.066, 5.072], "volume_per_cation_site_A3": 33.63, "by_element": {"Ge": {"coordination": 3.2, "bond_A": 1.972, "bader_charge_e": 1.34}, "Hf": {"coordination": 6.3, "bond_A": 2.118, "bader_charge_e": 2.73}, "Zr": {"coordination": 6.3, "bond_A": 2.133, "bader_charge_e": 2.69}, "O": {"coordination": 3.2, "bond_A": 2.123, "bader_charge_e": -1.35}}, "mean_anion_shifts_from_fluorite_A": {"tetragonal_along_a": 0.32, "polar_along_c": -0.125, "antipolar_along_c": -0.111}}, "gap_eV": {"r²SCAN+rVV10": 3.21, "HSE06": 3.98}}}, "with the layers changing roles": {"motion": "The spacer layers turn polar as the polar ones turn into spacers. Halfway is the Pbcn structure, or the tetragonal one where the antipolar shift vanishes.", "barrier_meV_per_formula_unit": {"r²SCAN+rVV10": 101.0, "r²SCAN": 73.0, "PBEsol": 99.6, "HSE06": 59.0}, "HSE06_along_the_band": {"about": "The r²SCAN+rVV10 top is image 8, where the start is 0. HSE06 was run on each inner image whose r²SCAN+rVV10 energy over the start is positive and exceeds 80% of HSE06's at that top, and its highest counts as its top. Its own path wasn't relaxed.", "energy_by_image_meV_per_formula_unit": {"2": 30.7, "3": 46.8, "4": 47.6, "5": 40.5, "6": 35.0, "7": 41.1, "8": 52.4, "9": 59.0, "10": 45.2}}, "another_way": "In r²SCAN+rVV10 this band keeps an antipolar shift halfway, as the Pbcn structure does. A second band to the same state, begun by the tetragonal structure, has a barrier of 62.2 meV per formula unit. So this route's other values aren't for the lowest way to that state.", "polarisation_uC_per_cm2": {"r²SCAN+rVV10": 49.1, "r²SCAN": 46.8, "PBEsol": 49.8, "LDA": 52.2}, "steepest_slope_as_a_field_there_and_back_MV_per_cm": {"r²SCAN+rVV10": [16.1, 14.9], "r²SCAN": [12.3, 11.9], "PBEsol": [15.4, 14.5]}, "reversed_state's_energy_meV_per_formula_unit": {"r²SCAN+rVV10": 16.6, "r²SCAN": 15.8, "PBEsol": 17.3, "LDA": 18.7}, "no_field": "In LDA the band takes another way, or is too irregular for one.", "antipolar_shift_near_halfway_A": {"r²SCAN+rVV10": 0.37, "r²SCAN": 0.39, "PBEsol": 0.37, "LDA": 0.01}, "r²SCAN+rVV10": {"anions'_mean_travel_against_the_cations_A": 0.535, "effective_charge_of_an_anion_over_that_travel_e": -1.95, "images": {"charge_switched_uC_per_cm2": [0.0, 10.1, 21.1, 31.4, 40.2, 46.7, 49.9, 50.6, 54.7, 65.5, 76.3, 87.8, 98.2], "energy_meV_per_formula_unit": [0.0, 14.6, 49.8, 79.2, 93.5, 96.9, 97.3, 99.2, 101.1, 92.5, 65.1, 30.8, 16.6], "largest_force_left_eV_per_A": 0.07}}, "top": {"r²SCAN+rVV10": {"a_b_c_A": [5.557, 5.014, 5.155], "volume_per_cation_site_A3": 35.91, "by_element": {"Ge": {"coordination": 3.3, "bond_A": 1.997, "bader_charge_e": 1.38}, "Hf": {"coordination": 5.7, "bond_A": 2.078, "bader_charge_e": 2.73}, "Zr": {"coordination": 5.7, "bond_A": 2.095, "bader_charge_e": 2.7}, "O": {"coordination": 2.9, "bond_A": 2.085, "bader_charge_e": -1.36}}, "mean_anion_shifts_from_fluorite_A": {"tetragonal_along_a": 0.499, "polar_along_c": -0.04, "antipolar_along_c": 0.328}}, "gap_eV": {"r²SCAN+rVV10": 3.1, "HSE06": 3.82}}}, "across the cation planes": {"motion": "The threefold oxygens go on through a plane of cations, by the Pbcm structure. That moves charge the opposite way to the other two routes.", "barrier_meV_per_formula_unit": {"r²SCAN+rVV10": 143.7, "r²SCAN": 156.0, "PBEsol": 144.5, "LDA": 140.1, "HSE06": 173.7}, "polarisation_uC_per_cm2": {"r²SCAN+rVV10": 69.0, "r²SCAN": 70.5, "PBEsol": 68.3, "LDA": 68.1}, "steepest_slope_as_a_field_there_and_back_MV_per_cm": {"r²SCAN+rVV10": [14.5, 14.4], "r²SCAN": [15.4, 15.4], "PBEsol": [15.7, 16.2], "LDA": [15.7, 16.6]}, "reversed_state's_energy_meV_per_formula_unit": {"r²SCAN+rVV10": 1.3, "r²SCAN": 1.3, "PBEsol": 1.1, "LDA": 1.0}, "r²SCAN+rVV10": {"anions'_mean_travel_against_the_cations_A": 0.716, "effective_charge_of_an_anion_over_that_travel_e": -2.05, "images": {"charge_switched_uC_per_cm2": [0.0, 8.7, 19.9, 34.0, 50.9, 69.3, 87.2, 103.9, 118.0, 129.3, 138.0], "energy_meV_per_formula_unit": [0.0, 9.9, 36.2, 77.2, 123.0, 143.4, 123.4, 78.4, 37.7, 11.6, 1.3], "largest_force_left_eV_per_A": 0.06}}, "top": {"r²SCAN+rVV10": {"a_b_c_A": [5.286, 4.981, 4.983], "volume_per_cation_site_A3": 32.8, "by_element": {"Ge": {"coordination": 3.7, "bond_A": 2.039, "bader_charge_e": 1.37}, "Hf": {"coordination": 6.1, "bond_A": 2.111, "bader_charge_e": 2.71}, "Zr": {"coordination": 6.0, "bond_A": 2.124, "bader_charge_e": 2.67}, "O": {"coordination": 3.1, "bond_A": 2.104, "bader_charge_e": -1.35}}, "mean_anion_shifts_from_fluorite_A": {"tetragonal_along_a": 0.362, "polar_along_c": 0.614, "antipolar_along_c": 0.614}}, "gap_eV": {"r²SCAN+rVV10": 3.2, "HSE06": 3.94}}}}, "easiest_uniform_route": {"r²SCAN+rVV10": "by the tetragonal structure", "r²SCAN": "by the tetragonal structure", "PBEsol": "by the tetragonal structure", "HSE06": "by the tetragonal structure", "note": "r²SCAN+rVV10 counts the second band with the layers changing roles. The other methods have only the first bands."}, "lowest_free_path_found": {"search": "PET-MAD relaxed 14 paths, towards 3 reversed states. The one that was kept, by its r²SCAN+rVV10 top, began as the route by the tetragonal structure, taken as a moving front. It has 3 high summits in PET-MAD, of which r²SCAN+rVV10 refined 1. No path began from the second, lower band with the layers changing roles, which might have led to a lower one.", "barrier_meV_per_formula_unit": {"r²SCAN+rVV10": 38.3, "r²SCAN": 37.8, "PBEsol": 39.3, "LDA": 36.7, "HSE06": 37.4}, "r²SCAN+rVV10": {"barrier_eV_per_cell": 1.23, "barrier_over_the_lowest_uniform_one": 0.83, "rows_of_oxygen_at_the_top": {"under a fifth of the way": 0, "on their way": 5, "over four fifths of the way": 3}}, "top": {"r²SCAN+rVV10": {"a_b_c_A": [5.228, 5.065, 5.074], "volume_per_cation_site_A3": 33.59, "by_element": {"Ge": {"coordination": 3.1, "bond_A": 1.939, "bader_charge_e": 1.34}, "Hf": {"coordination": 6.3, "bond_A": 2.118, "bader_charge_e": 2.73}, "Zr": {"coordination": 6.3, "bond_A": 2.136, "bader_charge_e": 2.69}, "O": {"coordination": 3.2, "bond_A": 2.124, "bader_charge_e": -1.35}}, "mean_anion_shifts_from_fluorite_A": {"tetragonal_along_a": 0.316, "polar_along_c": -0.109, "antipolar_along_c": -0.102}}, "gap_eV": {"r²SCAN+rVV10": 3.32, "HSE06": 4.11}}}, "changes": {"from": "Hf0.5Zr0.5O2 with Ge on 3.12% of the cation sites, stress-free", "the barrier to uniform reversal by the tetragonal structure, in meV per formula unit": {"r²SCAN+rVV10": 8.6, "r²SCAN": 10.5, "PBEsol": 9.1, "LDA": 8.1, "HSE06": 10.8, "methods_agree_on_the_sign": "yes"}, "the barrier to uniform reversal with the layers changing roles, in meV per formula unit": {"r²SCAN+rVV10": 23.8, "r²SCAN": 21.5, "PBEsol": 21.7, "HSE06": 21.5, "methods_agree_on_the_sign": "yes among these, but there is no value in LDA", "note": "The other case's record lists a doubt on this."}, "the barrier to uniform reversal across the cation planes, in meV per formula unit": {"r²SCAN+rVV10": -6.5, "r²SCAN": -9.5, "PBEsol": -8.0, "LDA": -6.6, "HSE06": -12.0, "methods_agree_on_the_sign": "yes"}, "the barrier on the lowest free path found, in meV per formula unit": {"r²SCAN+rVV10": 5.8, "r²SCAN": 6.5, "PBEsol": 6.3, "LDA": 5.7, "HSE06": 8.1, "methods_agree_on_the_sign": "yes"}, "the polarisation that reverses by the tetragonal structure, in μC/cm²": {"r²SCAN+rVV10": -1.5, "r²SCAN": -1.4, "PBEsol": -1.4, "LDA": -1.8, "methods_agree_on_the_sign": "yes"}, "the polarisation that reverses across the cation planes, in μC/cm²": {"r²SCAN+rVV10": -2.5, "r²SCAN": -2.5, "PBEsol": -2.7, "LDA": -2.3, "methods_agree_on_the_sign": "yes"}}, "r²SCAN+rVV10_structure_at_the_top_by_the_tetragonal_structure": {"cell_A": [[10.472, 0.0, 0.0], [0.0, 10.132, 0.0], [0.0, 0.0, 10.144]], "fractional_positions": {"Ge": "0.9817 0.9819 0.0070", "Hf": "0.9899 0.0086 0.5301; 0.0088 0.2402 0.7847; 0.9928 0.4985 0.5198; 0.0020 0.7561 0.2671; 0.2342 0.2464 0.5301; 0.2378 0.7496 0.5232; 0.5086 0.2492 0.2800; 0.5053 0.2525 0.7757; 0.4903 0.5081 0.0318; 0.4876 0.5064 0.5263; 0.5101 0.7439 0.2836; 0.7468 0.0160 0.7703; 0.7382 0.2451 0.0219; 0.7421 0.2488 0.5226; 0.7375 0.7408 0.0324", "Zr": "0.0067 0.2389 0.2650; 0.9942 0.5032 0.0245; 0.0148 0.7403 0.7680; 0.2577 0.0070 0.2759; 0.2602 0.0054 0.7799; 0.2467 0.2489 0.0289; 0.2522 0.5077 0.2777; 0.2596 0.5056 0.7807; 0.2432 0.7529 0.0270; 0.4968 0.0046 0.0288; 0.4888 0.0077 0.5261; 0.5117 0.7476 0.7761; 0.7608 0.9981 0.2738; 0.7619 0.4993 0.2766; 0.7609 0.5081 0.7743; 0.7495 0.7499 0.5283", "O": "0.1607 0.1416 0.1676; 0.1025 0.1168 0.4056; 0.1393 0.1161 0.6573; 0.1005 0.1086 0.9147; 0.0907 0.3707 0.1285; 0.1633 0.3634 0.3805; 0.0773 0.3541 0.6250; 0.1646 0.3525 0.8710; 0.1422 0.6318 0.1519; 0.1008 0.6213 0.3999; 0.1453 0.6196 0.6517; 0.1095 0.6124 0.8993; 0.0856 0.8806 0.1224; 0.1643 0.8570 0.3674; 0.0864 0.8595 0.6181; 0.1670 0.8513 0.8641; 0.4041 0.1413 0.1476; 0.3537 0.1414 0.4005; 0.3908 0.1408 0.6498; 0.3555 0.1384 0.8986; 0.3348 0.4032 0.1238; 0.4162 0.3988 0.3723; 0.3297 0.3965 0.6235; 0.4152 0.3962 0.8778; 0.3950 0.6449 0.1489; 0.3541 0.6390 0.3987; 0.3962 0.6401 0.6483; 0.3581 0.6386 0.8999; 0.3346 0.9033 0.1193; 0.4155 0.8945 0.3742; 0.3344 0.8957 0.6228; 0.4204 0.8954 0.8744; 0.6525 0.1119 0.1439; 0.6043 0.1163 0.3963; 0.6401 0.1258 0.6457; 0.6011 0.1216 0.8943; 0.5846 0.3575 0.1247; 0.6637 0.3578 0.3750; 0.5818 0.3660 0.6269; 0.6652 0.3648 0.8762; 0.6409 0.6109 0.1531; 0.6060 0.6158 0.4048; 0.6476 0.6270 0.6528; 0.6075 0.6209 0.9035; 0.5859 0.8568 0.1309; 0.6630 0.8599 0.3825; 0.5935 0.8745 0.6366; 0.6796 0.8708 0.8884; 0.9104 0.1063 0.1371; 0.8537 0.1365 0.3931; 0.8898 0.1393 0.6448; 0.8466 0.1502 0.8833; 0.8415 0.3734 0.1286; 0.9159 0.3901 0.3716; 0.8270 0.4004 0.6154; 0.9179 0.4028 0.8671; 0.8933 0.6206 0.1484; 0.8533 0.6359 0.3960; 0.8999 0.6321 0.6440; 0.8601 0.6563 0.8935; 0.8385 0.8581 0.1523; 0.9121 0.8898 0.3895; 0.8469 0.8870 0.6516"}}, "notes_on_the_results": {"doubts": ["In LDA the band with the layers changing roles settled on another way than in r²SCAN+rVV10, so its top (55.7 meV per formula unit) isn't counted as this route's barrier."]}, "run_times": ["tighter r²SCAN+rVV10 relaxations of the phases in our DFT code, 5 runs (95 atoms): 63 to 954 s each on 8 vCPUs (AMD EPYC, Intel Xeon).", "one route's r²SCAN+rVV10 relaxations and elastic bands in our DFT code, with starts and steps from PET-MAD, 4 runs (95 atoms): 770 to 2,094 s each on 8 vCPUs (AMD EPYC, Intel Xeon).", "a search for paths with PET-MAD, and its r²SCAN+rVV10 saddles in our DFT code, 2 runs (95 atoms): 812 to 1,172 s each on 16 vCPUs (AMD EPYC).", "r²SCAN+rVV10 single points in our DFT code, with a search for lower electronic states and Bader charges (95 atoms): 1,405 s on 8 vCPUs (AMD EPYC).", "the phases, bands and saddle relaxed again in r²SCAN, in our DFT code, with steps from PET-MAD (95 atoms): 1,779 s on 8 vCPUs (AMD EPYC).", "tighter r²SCAN relaxations of the phases in our DFT code (95 atoms): 239 s on 8 vCPUs (AMD EPYC).", "r²SCAN single points in our DFT code, with a search for lower electronic states (95 atoms): 660 s on 8 vCPUs (AMD EPYC).", "the phases, bands and saddle relaxed again in PBEsol, in our DFT code, with steps from PET-MAD (95 atoms): 1,738 s on 8 vCPUs (AMD EPYC).", "tighter PBEsol relaxations of the phases in our DFT code (95 atoms): 197 s on 8 vCPUs (AMD EPYC).", "PBEsol single points in our DFT code, with a search for lower electronic states (95 atoms): 168 s on 8 vCPUs (AMD EPYC).", "the phases, bands and saddle relaxed again in LDA, in our DFT code, with steps from PET-MAD (95 atoms): 2,501 s on 8 vCPUs (AMD EPYC).", "tighter LDA relaxations of the phases in our DFT code (95 atoms): 139 s on 8 vCPUs (AMD EPYC).", "LDA single points in our DFT code, with a search for lower electronic states (95 atoms): 124 s on 8 vCPUs (AMD EPYC).", "HSE06 single points in our DFT code, with a search for lower electronic states, 2 runs (95 atoms): 73 to 84 s each on one H100.", "r²SCAN+rVV10 single points in our DFT code, with a search for lower electronic states and Berry phases (95 atoms): 734 s on 16 vCPUs (AMD EPYC).", "r²SCAN single points in our DFT code, with a search for lower electronic states and Berry phases (95 atoms): 1,568 s on 8 vCPUs (AMD EPYC).", "PBEsol single points in our DFT code, with a search for lower electronic states and Berry phases (95 atoms): 471 s on 8 vCPUs (AMD EPYC).", "LDA single points in our DFT code, with a search for lower electronic states and Berry phases (95 atoms): 380 s on 8 vCPUs (AMD EPYC).", "r²SCAN+rVV10 single points in our DFT code, with a search for lower electronic states (95 atoms): 91 s on 16 vCPUs (AMD EPYC)."]}